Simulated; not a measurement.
{"formula": "Y3BiO6", "space_group": "R-3", "property": "refractive index and optical absorption", "method": {"name": "r²SCAN with spin–orbit coupling, by independent particles, with the shift that would give HSE06's gap without the coupling, and without excitons, local fields or phonons", "program": "dft", "known_error": "In our tests it missed 15 measured gaps of compounds of Tl, Pb or Bi by 0.4 eV on average, mostly too low, and eight refractive indices were 4% too high."}, "notes": ["Each transition is smeared by 0.1 eV, which limits how well an onset is placed.", "The remaining notes are on the crystal's structure and ground state.", "With spin–orbit coupling a gap in r²SCAN is usually too narrow, so it needn't be nearer the real one than the gap without."], "structure": {"cell": {"a": 9.685, "c": 11.482}, "sites": [["Y", "18f", 0.0384, 0.2647, 0.2102], ["Bi", "3a", 0, 0, 0], ["Bi", "3b", 0, 0, 0.5], ["O", "18f", 0.023, 0.2253, 0.4017], ["O", "18f", 0.028, 0.1892, 0.8623]], "relaxed_in": "r²SCAN", "starting_structure": "a calculated one from the Alexandria database"}, "values": {"refractive_index_at_long_wavelengths": 2.1, "electronic_permittivity": 4.39, "refractive_index_at_589_nm": 2.17, "refractive_index_at_589_nm_by_polarisation": {"across c": 2.17, "along c": 2.16}, "birefringence_at_long_wavelengths": 0.007, "birefringence_at_589_nm": 0.017, "abbe_number": 19, "onset_of_direct_absorption_at_1_per_μm_eV": 3.43, "onset_above_band_gap_eV": 0.02, "onset_of_direct_absorption_at_10_per_μm_eV": 3.84, "direct_absorption_at_589_nm_per_μm": 0, "efficiency_of_an_ideal_solar_cell_0.5_μm_thick_by_direct_absorption_percent": 1.5}, "ground_state": {"method": "r²SCAN", "program": "dft", "energy_above_hull_meV_per_atom": 90, "magnetic_order": "none"}, "notes_on_the_results": {"notes": ["Every transition is moved up by 0.69 eV, which without the coupling would make the least direct gap 3.86 eV, as in HSE06. The coupling narrows r²SCAN's least direct gap by 0.42 eV, to 2.74 eV, which the shift makes 3.43 eV. It narrows r²SCAN's band gap by 0.42 eV, and the same change turns the 3.84 eV in HSE06 into 3.42 eV.", "The polarisations' onsets lie close together: their spread, from where one reaches 1 per μm to where all do, is 0.05 eV.", "Up to 10 eV, the mean ε₂, smoothed, has peaks of 2.5 at 4.0 eV and 5.8 at 7.6 eV.", "Without the coupling, by the same functional and shift, absorption would reach 1 per μm at 3.86 eV, which is 0.02 eV above its band gap of 3.84 eV; the spread between polarisations would be 0.40 eV; the index at 589 nm would be 2.13; the Abbe number would be 24.8; a film's efficiency would be 0.1%.", "The remaining notes are on the crystal's structure and ground state.", "Without spin–orbit coupling, a wide gap in r²SCAN of an oxide of Bi is typically within about 10% of the measured edge of absorption."]}, "run_times": {"this_property": ["r²SCAN single point (20 atoms, 32 k-points): 9 s on 4 vCPUs (AMD EPYC).", "HSE06 single point with band energies (20 atoms, 3×3×3 k-mesh, bands at 2 k-points): 17 s on 16 vCPUs (AMD EPYC).", "r²SCAN+SOC single point with band energies (20 atoms, 32 k-points, with a search for the band edges over many further k-points): 12 s on 16 vCPUs (AMD EPYC).", "r²SCAN+SOC single point with independent-particle optics (20 atoms, 54 k-points, 1,458-point k-mesh for the optics, 190 empty bands): 29 min on 32 vCPUs (AMD EPYC).", "r²SCAN single point with independent-particle optics (20 atoms, 54 k-points, 1,458-point k-mesh for the optics, 95 empty bands): 2.7 min on 16 vCPUs (AMD EPYC).", "r²SCAN single point with independent-particle optics (20 atoms, 54 k-points, 95 empty bands): 7.8 min on 4 vCPUs (AMD EPYC).", "Together these used 17 vCPU-hours."]}}